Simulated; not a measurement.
{"series": "Core levels after adsorption of BuOH on hydroxylated crystalline oxides", "what_changes": "the oxide", "about": "These values are gathered from the members' own records, and the series may have further members that aren't given here. A pair of members is compared in the methods that have both. The methods disagree on it if two put it in opposite orders, each by more than any stated margin, and it's otherwise too close to tell if one is within that margin. Signs are counted likewise. A percentage is null where the mean size is within the margin. Agreement between methods doesn't show that they're right.", "quantities": [{"quantity": "O 1s binding energy from the clean face's vacuum level, in eV", "methods_and_checks": ["Plane-wave PAW DFT in VASP 6.6.1, as the difference of total energies with and without a core hole, corrected on a surface for the hole's periodic images. Each functional takes the same structure, which r²SCAN+rVV10 in our DFT code relaxed, mostly from a learned potential's proposal. Each element's binding energies are tied to one measured line, so the functionals' agreement on their size shows little, and it's their changes between members that test them. The runs have a frozen core, and on our test molecules r²SCAN's 2p shifts of Al, Si, P and S were on average 6 to 7% larger than all-electron PySCF's, by up to 0.6 eV, and some metals' were off by as large a share or more. A small shift whose initial- and final-state parts nearly cancel can be off by a larger one. A member with unlike atoms of an element gives the sort that its note names. Unless the quantity names an element, that atom can be of another element from one member to the next, as the one that binds comes first. Outside metals each face has its own zero, its vacuum level, so a change of binding energy between faces includes that of their potentials, and spectra wouldn't show it as it stands. Members can differ in their site and coverage, and their own records have the known errors."], "members": [{"member": "hydroxylated α-Al₂O₃(0001), with 15.3 bridging OH per nm²", "note": "1s of O in BuOH (which has no bond to the surface), bonded to H and C", "r²SCAN": 536.71, "HSE06": 536.69, "PBEsol": 536.75}, {"member": "α-cristobalite SiO₂(101) with 4.9 single silanols per nm²", "note": "1s of O in BuOH (which has no bond to the surface), bonded to H and C; its sort is unchecked against measurements", "r²SCAN": 538.77, "HSE06": 538.76, "PBEsol": 538.82}, {"member": "hydroxylated anatase TiO₂(001), with 4.7 terminal OH per nm²", "note": "1s of O in BuOH, bonded to H and C, and to Ti of the surface", "r²SCAN": 539.08, "HSE06": 539.14, "PBEsol": 539.04}, {"member": "hydroxylated monoclinic ZrO₂(-111), with 4.5 bridging OH per nm²", "note": "1s of O in BuOH, bonded to H and C, and to Zr of the surface; its sort is unchecked against measurements", "r²SCAN": 537.13, "HSE06": 537.12, "PBEsol": 537.18}, {"member": "hydroxylated monoclinic HfO₂(-111), with 2.3 terminal OH and 2.3 bridging OH per nm²", "note": "1s of O in BuOH, bonded to H and C, and to Hf of the surface; its sort is unchecked against measurements", "r²SCAN": 537.94, "HSE06": 537.94, "PBEsol": 537.94}], "agreement": {"margin": 0.1, "all methods": {"on_each_member's_sign": {"agree": 5, "disagree": 0}, "on_each_pair's_order": {"agree": 10, "disagree": 0}}, "HSE06 against r²SCAN": {"on_each_member's_sign": {"agree": 5, "disagree": 0}, "on_each_pair's_order": {"agree": 10, "disagree": 0}, "mean_difference": 0.004, "mean_absolute_difference_as_percent_of_the_mean_size": 0.0, "mean_absolute_difference_in_changes_between_members_as_percent_of_their_mean_size": 2.7}, "PBEsol against r²SCAN": {"on_each_member's_sign": {"agree": 5, "disagree": 0}, "on_each_pair's_order": {"agree": 10, "disagree": 0}, "mean_difference": 0.02, "mean_absolute_difference_as_percent_of_the_mean_size": 0.0, "mean_absolute_difference_in_changes_between_members_as_percent_of_their_mean_size": 3.6}}}, {"quantity": "shift from free BuOH's O bonded to H and C, in eV", "methods_and_checks": ["Plane-wave PAW DFT in VASP 6.6.1, as the difference of total energies with and without a core hole, corrected on a surface for the hole's periodic images. Each functional takes the same structure, which r²SCAN+rVV10 in our DFT code relaxed, mostly from a learned potential's proposal. Each element's binding energies are tied to one measured line, so the functionals' agreement on their size shows little, and it's their changes between members that test them. The runs have a frozen core, and on our test molecules r²SCAN's 2p shifts of Al, Si, P and S were on average 6 to 7% larger than all-electron PySCF's, by up to 0.6 eV, and some metals' were off by as large a share or more. A small shift whose initial- and final-state parts nearly cancel can be off by a larger one. A member with unlike atoms of an element gives the sort that its note names. Unless the quantity names an element, that atom can be of another element from one member to the next, as the one that binds comes first. Outside metals each face has its own zero, its vacuum level, so a change of binding energy between faces includes that of their potentials, and spectra wouldn't show it as it stands. Members can differ in their site and coverage, and their own records have the known errors."], "members": [{"member": "hydroxylated α-Al₂O₃(0001), with 15.3 bridging OH per nm²", "note": "1s of O in BuOH (which has no bond to the surface), bonded to H and C; counted from free BuOH's O bonded to H and C", "r²SCAN": -1.93, "HSE06": -1.95, "PBEsol": -1.95}, {"member": "α-cristobalite SiO₂(101) with 4.9 single silanols per nm²", "note": "1s of O in BuOH (which has no bond to the surface), bonded to H and C; counted from free BuOH's O bonded to H and C; its sort is unchecked against measurements", "r²SCAN": 0.13, "HSE06": 0.13, "PBEsol": 0.11}, {"member": "hydroxylated anatase TiO₂(001), with 4.7 terminal OH per nm²", "note": "1s of O in BuOH, bonded to H and C, and to Ti of the surface; counted from free BuOH's O bonded to H and C", "r²SCAN": 0.44, "HSE06": 0.5, "PBEsol": 0.33}, {"member": "hydroxylated monoclinic ZrO₂(-111), with 4.5 bridging OH per nm²", "note": "1s of O in BuOH, bonded to H and C, and to Zr of the surface; counted from free BuOH's O bonded to H and C; its sort is unchecked against measurements", "r²SCAN": -1.51, "HSE06": -1.51, "PBEsol": -1.53}, {"member": "hydroxylated monoclinic HfO₂(-111), with 2.3 terminal OH and 2.3 bridging OH per nm²", "note": "1s of O in BuOH, bonded to H and C, and to Hf of the surface; counted from free BuOH's O bonded to H and C; its sort is unchecked against measurements", "r²SCAN": -0.71, "HSE06": -0.7, "PBEsol": -0.77}], "agreement": {"margin": 0.1, "all methods": {"on_each_member's_sign": {"agree": 5, "disagree": 0}, "on_each_pair's_order": {"agree": 10, "disagree": 0}}, "HSE06 against r²SCAN": {"on_each_member's_sign": {"agree": 5, "disagree": 0}, "on_each_pair's_order": {"agree": 10, "disagree": 0}, "mean_difference": 0.01, "mean_absolute_difference_as_percent_of_the_mean_size": 1.9, "mean_absolute_difference_in_changes_between_members_as_percent_of_their_mean_size": 2.7}, "PBEsol against r²SCAN": {"on_each_member's_sign": {"agree": 5, "disagree": 0}, "on_each_pair's_order": {"agree": 10, "disagree": 0}, "mean_difference": -0.046, "mean_absolute_difference_as_percent_of_the_mean_size": 4.9, "mean_absolute_difference_in_changes_between_members_as_percent_of_their_mean_size": 3.4}}}, {"quantity": "C 1s binding energy from the clean face's vacuum level, in eV", "methods_and_checks": ["Plane-wave PAW DFT in VASP 6.6.1, as the difference of total energies with and without a core hole, corrected on a surface for the hole's periodic images. Each functional takes the same structure, which r²SCAN+rVV10 in our DFT code relaxed, mostly from a learned potential's proposal. Each element's binding energies are tied to one measured line, so the functionals' agreement on their size shows little, and it's their changes between members that test them. The runs have a frozen core, and on our test molecules r²SCAN's 2p shifts of Al, Si, P and S were on average 6 to 7% larger than all-electron PySCF's, by up to 0.6 eV, and some metals' were off by as large a share or more. A small shift whose initial- and final-state parts nearly cancel can be off by a larger one. A member with unlike atoms of an element gives the sort that its note names. Unless the quantity names an element, that atom can be of another element from one member to the next, as the one that binds comes first. Outside metals each face has its own zero, its vacuum level, so a change of binding energy between faces includes that of their potentials, and spectra wouldn't show it as it stands. Members can differ in their site and coverage, and their own records have the known errors."], "members": [{"member": "hydroxylated α-Al₂O₃(0001), with 15.3 bridging OH per nm²", "note": "1s of C in BuOH (which has no bond to the surface), bonded to 2 H, O and C", "r²SCAN": 291.04, "HSE06": 291.07, "PBEsol": 291.01}, {"member": "α-cristobalite SiO₂(101) with 4.9 single silanols per nm²", "note": "1s of C in BuOH (which has no bond to the surface), bonded to 2 H, O and C; its sort is unchecked against measurements", "r²SCAN": 292.27, "HSE06": 292.32, "PBEsol": 292.24}, {"member": "hydroxylated anatase TiO₂(001), with 4.7 terminal OH per nm²", "note": "1s of C in BuOH, bonded to 2 H, O and C", "r²SCAN": 292.09, "HSE06": 292.19, "PBEsol": 292.01}, {"member": "hydroxylated monoclinic ZrO₂(-111), with 4.5 bridging OH per nm²", "note": "1s of C in BuOH, bonded to 2 H, O and C; its sort is unchecked against measurements", "r²SCAN": 291.11, "HSE06": 291.16, "PBEsol": 291.05}, {"member": "hydroxylated monoclinic HfO₂(-111), with 2.3 terminal OH and 2.3 bridging OH per nm²", "note": "1s of C in BuOH, bonded to 2 H, O and C; its sort is unchecked against measurements", "r²SCAN": 291.82, "HSE06": 291.89, "PBEsol": 291.76}], "agreement": {"margin": 0.1, "all methods": {"on_each_member's_sign": {"agree": 5, "disagree": 0}, "on_each_pair's_order": {"agree": 9, "disagree": 0, "too_close_to_tell": 1}}, "HSE06 against r²SCAN": {"on_each_member's_sign": {"agree": 5, "disagree": 0}, "on_each_pair's_order": {"agree": 9, "disagree": 0, "too_close_to_tell": 1}, "mean_difference": 0.06, "mean_absolute_difference_as_percent_of_the_mean_size": 0.0, "mean_absolute_difference_in_changes_between_members_as_percent_of_their_mean_size": 4.7}, "PBEsol against r²SCAN": {"on_each_member's_sign": {"agree": 5, "disagree": 0}, "on_each_pair's_order": {"agree": 9, "disagree": 0, "too_close_to_tell": 1}, "mean_difference": -0.052, "mean_absolute_difference_as_percent_of_the_mean_size": 0.0, "mean_absolute_difference_in_changes_between_members_as_percent_of_their_mean_size": 3.8}}}, {"quantity": "shift from free BuOH's C bonded to 2 H, O and C, in eV", "methods_and_checks": ["Plane-wave PAW DFT in VASP 6.6.1, as the difference of total energies with and without a core hole, corrected on a surface for the hole's periodic images. Each functional takes the same structure, which r²SCAN+rVV10 in our DFT code relaxed, mostly from a learned potential's proposal. Each element's binding energies are tied to one measured line, so the functionals' agreement on their size shows little, and it's their changes between members that test them. The runs have a frozen core, and on our test molecules r²SCAN's 2p shifts of Al, Si, P and S were on average 6 to 7% larger than all-electron PySCF's, by up to 0.6 eV, and some metals' were off by as large a share or more. A small shift whose initial- and final-state parts nearly cancel can be off by a larger one. A member with unlike atoms of an element gives the sort that its note names. Unless the quantity names an element, that atom can be of another element from one member to the next, as the one that binds comes first. Outside metals each face has its own zero, its vacuum level, so a change of binding energy between faces includes that of their potentials, and spectra wouldn't show it as it stands. Members can differ in their site and coverage, and their own records have the known errors."], "members": [{"member": "hydroxylated α-Al₂O₃(0001), with 15.3 bridging OH per nm²", "note": "1s of C in BuOH (which has no bond to the surface), bonded to 2 H, O and C; counted from free BuOH's C bonded to 2 H, O and C", "r²SCAN": -1.05, "HSE06": -1.05, "PBEsol": -1.09}, {"member": "α-cristobalite SiO₂(101) with 4.9 single silanols per nm²", "note": "1s of C in BuOH (which has no bond to the surface), bonded to 2 H, O and C; counted from free BuOH's C bonded to 2 H, O and C; its sort is unchecked against measurements", "r²SCAN": 0.19, "HSE06": 0.19, "PBEsol": 0.14}, {"member": "hydroxylated anatase TiO₂(001), with 4.7 terminal OH per nm²", "note": "1s of C in BuOH, bonded to 2 H, O and C; counted from free BuOH's C bonded to 2 H, O and C", "r²SCAN": 0.0, "HSE06": 0.07, "PBEsol": -0.09}, {"member": "hydroxylated monoclinic ZrO₂(-111), with 4.5 bridging OH per nm²", "note": "1s of C in BuOH, bonded to 2 H, O and C; counted from free BuOH's C bonded to 2 H, O and C; its sort is unchecked against measurements", "r²SCAN": -0.98, "HSE06": -0.97, "PBEsol": -1.05}, {"member": "hydroxylated monoclinic HfO₂(-111), with 2.3 terminal OH and 2.3 bridging OH per nm²", "note": "1s of C in BuOH, bonded to 2 H, O and C; counted from free BuOH's C bonded to 2 H, O and C; its sort is unchecked against measurements", "r²SCAN": -0.26, "HSE06": -0.24, "PBEsol": -0.34}], "agreement": {"margin": 0.1, "all methods": {"on_each_member's_sign": {"agree": 4, "disagree": 0, "too_close_to_tell": 1}, "on_each_pair's_order": {"agree": 9, "disagree": 0, "too_close_to_tell": 1}}, "HSE06 against r²SCAN": {"on_each_member's_sign": {"agree": 4, "disagree": 0, "too_close_to_tell": 1}, "on_each_pair's_order": {"agree": 9, "disagree": 0, "too_close_to_tell": 1}, "mean_difference": 0.02, "mean_absolute_difference_as_percent_of_the_mean_size": 4.0, "mean_absolute_difference_in_changes_between_members_as_percent_of_their_mean_size": 4.6}, "PBEsol against r²SCAN": {"on_each_member's_sign": {"agree": 4, "disagree": 0, "too_close_to_tell": 1}, "on_each_pair's_order": {"agree": 9, "disagree": 0, "too_close_to_tell": 1}, "mean_difference": -0.066, "mean_absolute_difference_as_percent_of_the_mean_size": 13.3, "mean_absolute_difference_in_changes_between_members_as_percent_of_their_mean_size": 3.8}}}, {"quantity": "shift from free BuOH's C bonded to 2 H and 2 C, in eV", "methods_and_checks": ["Plane-wave PAW DFT in VASP 6.6.1, as the difference of total energies with and without a core hole, corrected on a surface for the hole's periodic images. Each functional takes the same structure, which r²SCAN+rVV10 in our DFT code relaxed, mostly from a learned potential's proposal. Each element's binding energies are tied to one measured line, so the functionals' agreement on their size shows little, and it's their changes between members that test them. The runs have a frozen core, and on our test molecules r²SCAN's 2p shifts of Al, Si, P and S were on average 6 to 7% larger than all-electron PySCF's, by up to 0.6 eV, and some metals' were off by as large a share or more. A small shift whose initial- and final-state parts nearly cancel can be off by a larger one. A member with unlike atoms of an element gives the sort that its note names. Unless the quantity names an element, that atom can be of another element from one member to the next, as the one that binds comes first. Outside metals each face has its own zero, its vacuum level, so a change of binding energy between faces includes that of their potentials, and spectra wouldn't show it as it stands. Members can differ in their site and coverage, and their own records have the known errors."], "members": [{"member": "hydroxylated α-Al₂O₃(0001), with 15.3 bridging OH per nm²", "note": "1s of C in BuOH (which has no bond to the surface), bonded to 2 H and 2 C; counted from free BuOH's C bonded to 2 H and 2 C (the mean of 2 such atoms, at 290.44 eV in r²SCAN, which lie from 290.39 to 290.48)", "r²SCAN": -0.88, "HSE06": -0.89, "PBEsol": -0.94}, {"member": "α-cristobalite SiO₂(101) with 4.9 single silanols per nm²", "note": "1s of C in BuOH (which has no bond to the surface), bonded to 2 H and 2 C; counted from free BuOH's C bonded to 2 H and 2 C (the mean of 2 such atoms, at 290.44 eV in r²SCAN, which lie from 290.39 to 290.48); its sort is unchecked against measurements", "r²SCAN": -0.17, "HSE06": -0.17, "PBEsol": -0.23}, {"member": "hydroxylated anatase TiO₂(001), with 4.7 terminal OH per nm²", "note": "1s of C in BuOH, bonded to 2 H and 2 C; counted from free BuOH's C bonded to 2 H and 2 C (the mean of 2 such atoms, at 290.44 eV in r²SCAN, which lie from 290.39 to 290.48)", "r²SCAN": -0.11, "HSE06": -0.07, "PBEsol": -0.19}, {"member": "hydroxylated monoclinic ZrO₂(-111), with 4.5 bridging OH per nm²", "note": "1s of C in BuOH, bonded to 2 H and 2 C; counted from free BuOH's C bonded to 2 H and 2 C (the mean of 2 such atoms, at 290.44 eV in r²SCAN, which lie from 290.39 to 290.48); its sort is unchecked against measurements", "r²SCAN": -0.49, "HSE06": -0.48, "PBEsol": -0.53}, {"member": "hydroxylated monoclinic HfO₂(-111), with 2.3 terminal OH and 2.3 bridging OH per nm²", "note": "1s of C in BuOH, bonded to 2 H and 2 C; counted from free BuOH's C bonded to 2 H and 2 C (the mean of 2 such atoms, at 290.44 eV in r²SCAN, which lie from 290.39 to 290.48); its sort is unchecked against measurements", "r²SCAN": 0.04, "HSE06": 0.06, "PBEsol": -0.03}], "agreement": {"margin": 0.1, "all methods": {"on_each_member's_sign": {"agree": 3, "disagree": 0, "too_close_to_tell": 2}, "on_each_pair's_order": {"agree": 9, "disagree": 0, "too_close_to_tell": 1}}, "HSE06 against r²SCAN": {"on_each_member's_sign": {"agree": 3, "disagree": 0, "too_close_to_tell": 2}, "on_each_pair's_order": {"agree": 9, "disagree": 0, "too_close_to_tell": 1}, "mean_difference": 0.012, "mean_absolute_difference_as_percent_of_the_mean_size": 4.7, "mean_absolute_difference_in_changes_between_members_as_percent_of_their_mean_size": 5.4}, "PBEsol against r²SCAN": {"on_each_member's_sign": {"agree": 4, "disagree": 0, "too_close_to_tell": 1}, "on_each_pair's_order": {"agree": 9, "disagree": 0, "too_close_to_tell": 1}, "mean_difference": -0.062, "mean_absolute_difference_as_percent_of_the_mean_size": 18.3, "mean_absolute_difference_in_changes_between_members_as_percent_of_their_mean_size": 4.1}}}, {"quantity": "shift from free BuOH's C bonded to 3 H and C, in eV", "methods_and_checks": ["Plane-wave PAW DFT in VASP 6.6.1, as the difference of total energies with and without a core hole, corrected on a surface for the hole's periodic images. Each functional takes the same structure, which r²SCAN+rVV10 in our DFT code relaxed, mostly from a learned potential's proposal. Each element's binding energies are tied to one measured line, so the functionals' agreement on their size shows little, and it's their changes between members that test them. The runs have a frozen core, and on our test molecules r²SCAN's 2p shifts of Al, Si, P and S were on average 6 to 7% larger than all-electron PySCF's, by up to 0.6 eV, and some metals' were off by as large a share or more. A small shift whose initial- and final-state parts nearly cancel can be off by a larger one. A member with unlike atoms of an element gives the sort that its note names. Unless the quantity names an element, that atom can be of another element from one member to the next, as the one that binds comes first. Outside metals each face has its own zero, its vacuum level, so a change of binding energy between faces includes that of their potentials, and spectra wouldn't show it as it stands. Members can differ in their site and coverage, and their own records have the known errors."], "members": [{"member": "hydroxylated α-Al₂O₃(0001), with 15.3 bridging OH per nm²", "note": "1s of C in BuOH (which has no bond to the surface), bonded to 3 H and C; counted from free BuOH's C bonded to 3 H and C", "r²SCAN": -0.74, "HSE06": -0.73, "PBEsol": -0.79}, {"member": "α-cristobalite SiO₂(101) with 4.9 single silanols per nm²", "note": "1s of C in BuOH (which has no bond to the surface), bonded to 3 H and C; counted from free BuOH's C bonded to 3 H and C; its sort is unchecked against measurements", "r²SCAN": -0.15, "HSE06": -0.15, "PBEsol": -0.19}, {"member": "hydroxylated anatase TiO₂(001), with 4.7 terminal OH per nm²", "note": "1s of C in BuOH, bonded to 3 H and C; counted from free BuOH's C bonded to 3 H and C", "r²SCAN": -0.29, "HSE06": -0.25, "PBEsol": -0.37}, {"member": "hydroxylated monoclinic ZrO₂(-111), with 4.5 bridging OH per nm²", "note": "1s of C in BuOH, bonded to 3 H and C; counted from free BuOH's C bonded to 3 H and C; its sort is unchecked against measurements", "r²SCAN": -0.66, "HSE06": -0.65, "PBEsol": -0.72}, {"member": "hydroxylated monoclinic HfO₂(-111), with 2.3 terminal OH and 2.3 bridging OH per nm²", "note": "1s of C in BuOH, bonded to 3 H and C; counted from free BuOH's C bonded to 3 H and C; its sort is unchecked against measurements", "r²SCAN": -0.16, "HSE06": -0.15, "PBEsol": -0.24}], "agreement": {"margin": 0.1, "all methods": {"on_each_member's_sign": {"agree": 5, "disagree": 0}, "on_each_pair's_order": {"agree": 6, "disagree": 0, "too_close_to_tell": 4}}, "HSE06 against r²SCAN": {"on_each_member's_sign": {"agree": 5, "disagree": 0}, "on_each_pair's_order": {"agree": 6, "disagree": 0, "too_close_to_tell": 4}, "mean_difference": 0.014, "mean_absolute_difference_as_percent_of_the_mean_size": 3.5, "mean_absolute_difference_in_changes_between_members_as_percent_of_their_mean_size": 4.8}, "PBEsol against r²SCAN": {"on_each_member's_sign": {"agree": 5, "disagree": 0}, "on_each_pair's_order": {"agree": 8, "disagree": 0, "too_close_to_tell": 2}, "mean_difference": -0.062, "mean_absolute_difference_as_percent_of_the_mean_size": 15.5, "mean_absolute_difference_in_changes_between_members_as_percent_of_their_mean_size": 6.5}}}, {"quantity": "shift from the substrate's own line, of a surface atom that the species has changed, in eV", "methods_and_checks": ["Plane-wave PAW DFT in VASP 6.6.1, as the difference of total energies with and without a core hole, corrected on a surface for the hole's periodic images. Each functional takes the same structure, which r²SCAN+rVV10 in our DFT code relaxed, mostly from a learned potential's proposal. Each element's binding energies are tied to one measured line, so the functionals' agreement on their size shows little, and it's their changes between members that test them. The runs have a frozen core, and on our test molecules r²SCAN's 2p shifts of Al, Si, P and S were on average 6 to 7% larger than all-electron PySCF's, by up to 0.6 eV, and some metals' were off by as large a share or more. A small shift whose initial- and final-state parts nearly cancel can be off by a larger one. A member with unlike atoms of an element gives the sort that its note names. Unless the quantity names an element, that atom can be of another element from one member to the next, as the one that binds comes first. Outside metals each face has its own zero, its vacuum level, so a change of binding energy between faces includes that of their potentials, and spectra wouldn't show it as it stands. Members can differ in their site and coverage, and their own records have the known errors."], "members": [{"member": "hydroxylated anatase TiO₂(001), with 4.7 terminal OH per nm²", "note": "2p3/2 of surface Ti bonded to 5 O, and to O of the species", "r²SCAN": 0.03, "HSE06": 0.01, "PBEsol": 0.05}, {"member": "hydroxylated monoclinic ZrO₂(-111), with 4.5 bridging OH per nm²", "note": "3d5/2 of surface Zr bonded to 6 O, and to O of the species; its sort is unchecked against measurements", "r²SCAN": 0.04, "HSE06": 0.06, "PBEsol": 0.04}, {"member": "hydroxylated monoclinic HfO₂(-111), with 2.3 terminal OH and 2.3 bridging OH per nm²", "note": "4f7/2 of surface Hf bonded to 6 O, and to O of the species; its sort is unchecked against measurements", "r²SCAN": 0.15, "HSE06": 0.17, "PBEsol": 0.14}], "agreement": {"margin": 0.1, "all methods": {"on_each_member's_sign": {"agree": 1, "disagree": 0, "too_close_to_tell": 2}, "on_each_pair's_order": {"agree": 0, "disagree": 0, "too_close_to_tell": 3}}, "HSE06 against r²SCAN": {"on_each_member's_sign": {"agree": 1, "disagree": 0, "too_close_to_tell": 2}, "on_each_pair's_order": {"agree": 2, "disagree": 0, "too_close_to_tell": 1}, "mean_difference": 0.00667, "mean_absolute_difference_as_percent_of_the_mean_size": null, "mean_absolute_difference_in_changes_between_members_as_percent_of_their_mean_size": null}, "PBEsol against r²SCAN": {"on_each_member's_sign": {"agree": 1, "disagree": 0, "too_close_to_tell": 2}, "on_each_pair's_order": {"agree": 0, "disagree": 0, "too_close_to_tell": 3}, "mean_difference": 0.00333, "mean_absolute_difference_as_percent_of_the_mean_size": null, "mean_absolute_difference_in_changes_between_members_as_percent_of_their_mean_size": null}}}]}